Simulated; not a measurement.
{"formula": "HfMoAs", "space_group": "P-62m", "property": "electron–phonon coupling and superconductivity", "method": {"name": "Harmonic phonons and their coupling to the electrons by linear response in PBEsol, with spin–orbit coupling, and then the isotropic Eliashberg equations, with an assumed μ* of 0.13, the conventional value (arXiv:cond-mat/9604124), which we take at the phonons' root mean square energy", "program": "dft", "known_error": "In our tests on 11 heavy superconductors it gave 0.4 to 3.4 times the measured transition temperatures, and typically 0.8 times."}, "notes": ["The mesh of phonons stands for a supercell 14 Å wide. The electrons' smearing of 0.4 eV, with which the phonons were calculated, can hide a weak charge-density wave. For the sums over the Fermi surface, the phonons and their coupling were interpolated onto a much denser mesh.", "A transition temperature of zero means that none was found down to 0.1 K.", "It's in PBEsol since we don't run r²SCAN's linear response with spin–orbit coupling."], "caution": "Some of these results are doubtful; see the notes after them.", "values": {"electron_phonon_coupling_lambda": 0.29, "lambda_by_the_element_that_moves": {"Hf": 0.12, "Mo": 0.09, "As": 0.07}, "three_lowest_branches_share_of_lambda_percent": 17, "most_strongly_coupled_share_of_the_zone_that_gives_half_of_lambda_percent": 25, "superconducting_temperature_K": 0.0, "superconducting_temperature_at_other_mu_star_K": {"0.10": 0, "0.16": 0}, "superconducting_temperature_anisotropic_K": 0.0, "sommerfeld_coefficient_with_phonon_enhancement_mJ_per_K2_per_mol_of_formula_units": 3.6, "states_of_both_spins_at_fermi_level_per_eV_per_atom": 0.39, "plasma_energy_eV": 2.2, "root_mean_square_fermi_speed_1e6_m_per_s": 0.28, "coupling_weighted_logarithmic_mean_phonon_energy_meV": 17, "coupling_weighted_root_mean_square_phonon_energy_meV": 20, "lambda_times_mean_square_phonon_energy_meV2": 120, "phonon_energy_below_which_half_of_lambda_lies_meV": 19, "highest_phonon_energy_meV": 43}, "structure": {"cell": {"a": 7.087, "c": 3.476}, "sites": [["Hf", "3f", 0.4, 0, 0], ["Mo", "3g", 0.7439, 0, 0.5], ["As", "1a", 0, 0, 0], ["As", "2d", "1/3", "2/3", 0.5]], "relaxed_in": "r²SCAN", "starting_structure": "a calculated one from the Alexandria database"}, "ground_state": {"method": "r²SCAN", "program": "dft", "energy_above_hull_meV_per_atom": 27, "magnetic_order": "none"}, "notes_on_the_results": {"notes": ["The values aren't for the structure given, but for the one to which it relaxes again in PBEsol without spin–orbit coupling, where its volume is 2.0% smaller.", "With an eighth of the points on the mesh for the Fermi surface, λ comes out 4% lower. The full mesh's density of states is within 3% of the converged one. The phonons' own mesh wasn't refined."]}, "run_times": {"this_property": ["PBEsol single point, 2 runs (9 atoms): 8 s (112 k-points) and 31 s (686 k-points) on 4 vCPUs (Intel Xeon).", "PBEsol relaxation (9 atoms, 297 k-points, 6 steps): 23 s on 4 vCPUs (Intel Xeon).", "PBEsol+SOC DFPT electron–phonon coupling with its ground state, Boltzmann resistivity and Eliashberg equations (9 atoms, 128 k-points, 16-point q-mesh, 3,456-point fine k- and q-mesh): 28 min on 60 vCPUs (Intel Xeon).", "Together these used 28 vCPU-hours."]}}